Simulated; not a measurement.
{"formula": "Sr2NpZrO6", "space_group": "C2/m", "property": "refractive index and optical absorption", "method": {"name": "r²SCAN by independent particles, moved to HSE06's gap, without excitons, local fields, phonons or spin–orbit coupling", "program": "dft", "known_error": "We have no test on magnets, and in our tests on 54 other crystals with direct gaps over 1.2 eV, it missed the refractive index measured below the gap by 3% on average."}, "notes": ["Spin–orbit coupling, which is left out, splits a partly filled f shell, and may change the gap and this spectrum markedly.", "The onsets share the error of HSE06's gap. We have no test on such magnets, and in our tests on four magnetic dioxides of actinides HSE06 missed the measured gap by 0.3 eV on average.", "The remaining notes are on the crystal's structure and ground state.", "A partly filled 5f shell has several states in r²SCAN, and a calculation can end in one that is up to 0.1 eV per atom above the lowest, with another gap and another ranking of the magnetic orders.", "The ground state's moments on neptunium are the spins alone, without the orbital moments that spin–orbit coupling brings. The real moments on neptunium, and their order, may be quite different, or they may vanish.", "r²SCAN puts the filled 5f levels of neptunium too high and the empty ones too low, so the real gap may be much wider than r²SCAN's, as it was by 1.5 to 2 eV in our tests of three dioxides.", "With spin–orbit coupling a gap in r²SCAN is usually too narrow, so it needn't be nearer the real one than the gap without.", "r²SCAN can choose the wrong magnetic order, or give one to a crystal that really has none."], "caution": "Some of these results are doubtful; see the notes after them.", "structure": {"cell": {"a": 10.239, "b": 5.967, "c": 5.98, "beta": 125.07}, "sites": [["Sr", "4i", 0.2485, 0, 0.7311], ["Np", "2a", 0, 0, 0], ["Zr", "2d", 0, 0.5, 0.5], ["O", "4i", 0.2584, 0, 0.1583], ["O", "8j", 0.0569, 0.2557, 0.3156]], "relaxed_in": "r²SCAN", "starting_structure": "a calculated one from the Open Quantum Materials Database"}, "values": {"refractive_index_at_long_wavelengths": 1.96, "electronic_permittivity": 3.83, "refractive_index_at_589_nm": 1.99, "refractive_index_at_589_nm_by_polarisation": {"along b": 1.99, "at 16° from a": 1.99, "at 19° from c": 2.01}, "birefringence_at_long_wavelengths": 0.02, "birefringence_at_589_nm": 0.02, "abbe_number": 37, "onset_of_direct_absorption_at_1_per_μm_eV": 3.99, "onset_above_band_gap_eV": 0.23, "onset_of_direct_absorption_at_10_per_μm_eV": 4.81, "direct_absorption_at_589_nm_per_μm": 0, "efficiency_of_an_ideal_solar_cell_0.5_μm_thick_by_direct_absorption_percent": 0.1}, "ground_state": {"method": "r²SCAN", "program": "dft", "energy_above_hull_meV_per_atom": 23, "magnetic_order": "antiferromagnetic"}, "notes_on_the_results": {"notes": ["Every transition is moved up by 1.99 eV, which makes the least direct gap 3.76 eV, as in HSE06. That is also its band gap.", "The transition across r²SCAN's least direct gap is forbidden or nearly so: its Kane energy 2|p|²/m is under 0.01 eV. No transition at that point up to 3.0 eV higher has a mean Kane energy of 1 eV.", "The polarisations' onsets lie close together: their spread, from where one reaches 1 per μm to where all do, is 0.05 eV.", "Up to 11 eV, the mean ε₂, smoothed by 0.1 eV, has 5 peaks, of which the lowest in energy and the most prominent are 0.41 at 4.2 eV, 1.1 at 4.9 eV, 5.4 at 8.4 eV and 5.1 at 10.4 eV.", "The shift exceeds the gap that it corrects, so the strength of the absorption near the edge is uncertain. Where that absorption is strong, the index is uncertain too, even at long wavelengths. In a magnet one shift for all transitions is crude, and those within an ion's own shell, which colour many such crystals, are missing. With Np, spin–orbit coupling could lower the edge by anything from almost nothing to about 1.2 eV, and no value from this spectrum is corrected for that. If p, d or f levels of Np form a band edge, spin–orbit coupling mixes them, which can brighten a weak or forbidden transition, though not one that parity forbids. r²SCAN misplaces the f levels of Np, so the transitions from or to them are unreliable."]}, "run_times": {"this_property": ["HSE06 single point with band energies, 2 runs (20 atoms, 24 k-points, bands at 4 k-points, spin-polarised): 11 to 15 min each on 16 vCPUs (Intel Xeon).", "PBEsol+U single point, 2 runs (20 atoms, 15 k-points, spin-polarised): 9 s to 3.4 min each on 4 vCPUs.", "PBEsol+U search for the lowest filling of the orbitals (20 atoms, 15 k-points, spin-polarised, light settings): 2.1 min on 4 vCPUs (Intel Xeon).", "r²SCAN single point with independent-particle optics, 2 runs (20 atoms, 147 k-points, spin-polarised): 1.7 min (1 k-point for the optics, 84 empty bands) and 15 min (117 empty bands, k·p interpolation between the k-points) on 16 vCPUs (Intel Xeon).", "Together these used 12 vCPU-hours."]}}